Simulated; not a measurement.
{"formula": "BaCO3", "space_group": "Pmmn", "property": "orbital make-up of the electronic states", "method": {"name": "r²SCAN, with Löwdin's projections of the states", "program": "our DFT code", "known_error": "In our tests on 61 crystals, our DFT code and VASP agreed within 0.05 eV on a centre and 1 point on a share nine times in ten, but another choice of orbitals often changes a share by 10 to 60% of itself, and typically moves a centre by 0.1 eV, or by 0.3 for an early metal's d and 0.7 for a metal's p."}, "notes": ["Our DFT code projects the states on free atoms' orbitals, made orthogonal by Löwdin's method, and our own script averages over energy, so counts and shares are approximate.", "A shell's centre is the mean energy of the middle 80% of its filled states, over all its element's atoms, and its marks are the means around their 10% and 90% points. Its count includes its share of the bonds, so a formally empty shell has one too.", "What a shell has below the lowest energy that is counted, as in the 2s bands of N, O and F, is left out, so its count can be short.", "Energies are from the valence-band top, and states are counted down to −12 eV, or −17 for Ba 5p. A shell may have gaps between its marks, so its centre is a mean and needn't be a level. Weight in a distant band can pull a mark far out, and the centre too.", "The shares of the highest filled and the lowest empty state are means over any states that are degenerate with them. Those within 0.3 eV can differ, since a flatter band nearby can outweigh that state.", "The rest of the states lies in shells that aren't named, such as most elements' outer s, or in no orbital, as between the atoms. Most metals' empty p shells aren't projected on, so their neighbours' counts and shares take in part of that weight.", "The empty d shell of Ba is projected on for the shares, and not for the counts.", "The d shell of Ba is wide enough to take in part of the neighbours' states, so its weight in the filled states can be too high.", "These states are calculated without spin–orbit coupling, which would split Ba 5p.", "The remaining notes are on the crystal's structure and ground state.", "The gap in r²SCAN is typically 20 to 30% too narrow, by our tests."], "values": {"filled_shells": {"Ba 5p": {"electrons_per_atom": 6.0, "centre_eV": -10.98, "lower_mark_eV": -11.3, "upper_mark_eV": -9.5}, "C 2p": {"electrons_per_atom": 1.4, "centre_eV": -5.86, "lower_mark_eV": -6.8, "upper_mark_eV": -5.3}, "O 2p": {"electrons_per_atom": 4.9, "centre_eV": -3.03, "lower_mark_eV": -6.9, "upper_mark_eV": -0.7}}, "shares_within_0.3_eV_of_the_valence_band_top_percent": {"O 2p": 97, "Ba 5d": 2, "the rest": 1}, "shares_within_0.3_eV_of_the_conduction_band_bottom_percent": {"Ba 5d": 41, "C 2p": 31, "O 2p": 21, "the rest": 7}, "shares_of_the_highest_filled_state_percent": {"O 2p": 99, "the rest": 1}, "shares_of_the_lowest_empty_state_percent": {"Ba 5d": 42, "C 2p": 32, "O 2p": 20, "the rest": 6}}, "structure": {"origin_choice": 2, "cell": {"a": 5.188, "b": 5.539, "c": 4.627}, "sites": [["Ba", "2a", 0.25, 0.25, 0.1226], ["C", "2b", 0.25, 0.75, 0.4952], ["O", "2b", 0.25, 0.75, 0.216], ["O", "4e", 0.25, 0.5486, 0.6342]], "relaxed_in": "r²SCAN", "starting_structure": "a calculated one from the Materials Cloud three-dimensional crystals database, as copied in the data set Massive Atomic Diversity"}, "ground_state": {"method": "r²SCAN", "program": "our DFT code", "energy_above_hull_meV_per_atom": 47, "magnetic_order": "none"}, "notes_on_the_results": {"notes": ["The highest energy at which Ba 5p holds most of the states is −10.51 eV, and the next band begins 2.30 eV above that.", "The remaining notes are on the crystal's structure and ground state.", "The crystal lies 47 meV per atom above another structure of this formula, a measured one (COD 9013804) in space group Pnma."]}, "run_times": {"this_property": ["Our DFT code, r²SCAN single point with density of states, 2 runs (10 atoms, 150 k-points, 1,320-point k-mesh for the density of states): 11 s each on 16 vCPUs (AMD EPYC).", "Of these, the runs added for the analysis of the shells (methods run: r²SCAN) used 2.9 vCPU-minutes.", "Of these, the runs added for the analysis of the band edges (methods run: r²SCAN) used 2.9 vCPU-minutes.", "A calculation may also rest on runs that weren't added for it."]}}